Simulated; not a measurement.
{"formula": "Pd3P2S8", "space_group": "P-3m1", "property": "an insulator's gap by self-consistent GW, with excitons in the screening", "method": {"name": "QSGW with the vertex, starting from the crystal as relaxed in r²SCAN+rVV10", "program": "VASP 6.6.1; our DFT code", "as_run": ["QSGW with the vertex, by VASP on top of our DFT code's G₀W₀, on the structure that r²SCAN+rVV10 relaxed in our DFT code, without spin–orbit coupling or phonons. Starting from HSE06, the levels and orbitals are iterated in both G and the screening, first plainly and then with the attraction between electrons and holes in the screening."], "by_quantity": ["band gap, least direct gap: QSGW with the vertex"], "in_general": "Quasiparticle self-consistent GW, with a vertex that adds the attraction between electrons and holes to its screening, and so removes most of plain QSGW's excess. A like method missed measured gaps by 0.3 eV on average over 101 crystals (Großmann and colleagues, 2025). Spin–orbit coupling and phonons, which both narrow gaps, are left out. Our DFT code calculates the first step and VASP the further cycles. Our own scripts extrapolate the first step in plane waves and k-points, add the cycles' change, corrected for their coarse mesh, and interpolate onto denser bands.", "caveats": ["The vertex's step is from 6 k-points, with 44 filled bands and 37 empty ones. The numerical error is about ±0.25 eV, its largest part from the vertex's bands and cycles."]}, "notes": ["QSGW with the vertex, by VASP on top of our DFT code's G₀W₀, on the structure that r²SCAN+rVV10 relaxed in our DFT code, without spin–orbit coupling or phonons. Starting from HSE06, the levels and orbitals are iterated in both G and the screening, first plainly and then with the attraction between electrons and holes in the screening.", "The attraction between electrons and holes makes the electrons screen more strongly, and that is what narrows the gap."], "structure": {"cell": {"a": 6.882, "c": 7.242}, "sites": [["Pd", "3e", 0.5, 0, 0], ["P", "2d", "1/3", "2/3", 0.3333], ["S", "2d", "1/3", "2/3", 0.5972], ["S", "6i", 0.1794, 0.8206, 0.1872]], "relaxed_in": "r²SCAN+rVV10", "starting_structure": "a measured one from the Crystallography Open Database"}, "values": {"band_gap_by_QSGW_with_the_vertex_in_eV": 2.95, "least_direct_gap_by_QSGW_with_the_vertex_in_eV": 3.08}, "notes_on_the_results": {"notes": ["Band gap by QSGW with the vertex: 2.95 eV, indirect, from A to K. The least direct gap is 3.08 eV, at K.", "Between the two edge states HSE06 gives a gap of 2.60 eV, one step of GW from it gives 3.14, QSGW gives 3.26 and QSGW with the vertex gives 2.95."], "on_the_method": {"uncertainty_of_the_calculation": {"band gap": "0.25 eV"}}}, "run_times": {"this_calculation": ["Our DFT code, G₀W₀@HSE06 quasiparticle energies with their ground state (13 atoms, 2×2×2 k-mesh, 730 bands, 100 eV screening cutoff): 35 s on 4 vCPUs (AMD EPYC).", "Our DFT code, G₀W₀@HSE06 quasiparticle energies with their ground state (13 atoms, 18 k-points, 730 bands, 100 eV screening cutoff): 52 s on 16 vCPUs (AMD EPYC).", "Our DFT code, G₀W₀@r²SCAN quasiparticle energies with their ground state, 3 runs (13 atoms, 6 k-points): from 14 s (730 bands, 100 eV screening cutoff) to 56 s (1,485 bands, 165 eV screening cutoff) on 4 vCPUs (AMD EPYC), summing to 91 s.", "Our DFT code, G₀W₀@r²SCAN quasiparticle energies with their ground state (13 atoms, 6 k-points, 2,883 bands, 260 eV screening cutoff): 76 s on 16 vCPUs (AMD EPYC).", "Our DFT code, r²SCAN+rVV10 single point with band energies (13 atoms, 48 k-points, bands at 3 k-points): 6 s on 4 vCPUs (AMD EPYC)."]}}